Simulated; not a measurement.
{"formula": "Cs3BrCl2", "space_group": "P-3m1", "property": "orbital make-up of the electronic states", "method": {"name": "r²SCAN+rVV10, with Löwdin's projections of the states", "program": "our DFT code", "known_error": "In our tests on 61 crystals, our DFT code and VASP agreed within 0.05 eV on a centre and 1 point on a share nine times in ten, but another choice of orbitals often changes a share by 10 to 60% of itself, and typically moves a centre by 0.1 eV, or by 0.3 for an early metal's d and 0.7 for a metal's p."}, "notes": ["Our DFT code projects the states on free atoms' orbitals, made orthogonal by Löwdin's method, and our own script averages over energy, so counts and shares are approximate.", "A shell's centre is the mean energy of the middle 80% of its filled states, over all its element's atoms, and its marks are the means around their 10% and 90% points. Its count includes its share of the bonds, so a formally empty shell has one too.", "Energies are from the valence-band top, and states are counted down to −17 eV. A shell may have gaps between its marks, so its centre is a mean and needn't be a level. Weight in a distant band can pull a mark far out, and the centre too.", "The shares of the highest filled and the lowest empty state are means over any states that are degenerate with them. Those within 0.3 eV can differ, since a flatter band nearby can outweigh that state.", "The empty d shell of Cs isn't projected on, so the other atoms' shares take in part of that weight.", "These states are calculated without spin–orbit coupling, which would split Br 4p and Cs 5p.", "The remaining notes are on the crystal's structure and ground state.", "The gap of a halide in r²SCAN+rVV10 is typically 25 to 35% too narrow, by our tests."], "caution": "Some of these results are doubtful; see the notes after them.", "values": {"filled_shells": {"Cs 5p": {"electrons_per_atom": 6.0, "centre_eV": -6.12, "lower_mark_eV": -6.3, "upper_mark_eV": -6.0}, "Br 4p": {"electrons_per_atom": 5.8, "centre_eV": -0.13, "lower_mark_eV": -0.5, "upper_mark_eV": 0.0}, "Cl 3p": {"electrons_per_atom": 5.8, "centre_eV": -0.59, "lower_mark_eV": -0.8, "upper_mark_eV": -0.4}}, "shares_within_0.3_eV_of_the_valence_band_top_percent": {"Br 4p": 83, "Cl 3p": 12, "the rest": 5}, "shares_within_0.3_eV_of_the_conduction_band_bottom_percent": {"Cl 3p": 1, "Br 4p": 1, "the rest": 99}, "shares_of_the_highest_filled_state_percent": {"Br 4p": 91, "Cl 3p": 7, "the rest": 2}, "shares_of_the_lowest_empty_state_percent": {"the rest": 100}}, "structure": {"cell": {"a": 4.965, "c": 12.155}, "sites": [["Cs", "1a", 0, 0, 0], ["Cs", "2d", "1/3", "2/3", 0.3221], ["Br", "1b", 0, 0, 0.5], ["Cl", "2d", "1/3", "2/3", 0.839]], "relaxed_in": "r²SCAN+rVV10", "starting_structure": "a calculated one from the Open Quantum Materials Database"}, "ground_state": {"method": "r²SCAN+rVV10", "program": "our DFT code", "energy_above_hull_meV_per_atom": 41, "magnetic_order": "none"}, "notes_on_the_results": {"notes": ["The highest energy at which Cs 5p holds most of the states is −5.99 eV, and the next band begins 5.05 eV above that.", "The rest of the states lies in shells that aren't named, such as most elements' outer s, or in no orbital, as between the atoms. At the conduction-band bottom it is so large that the named shells are a poor description. Most metals' empty p shells aren't projected on, so their neighbours' counts and shares take in part of that weight."]}, "run_times": {"this_property": ["Our DFT code, r²SCAN+rVV10 single point with density of states (6 atoms, 108 k-points, 845-point k-mesh for the density of states): 15 s on 16 vCPUs (Intel Xeon)."]}}